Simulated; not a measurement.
{"formula": "Au2HfIn", "space_group": "Fm-3m", "property": "plasma frequency and Fermi velocity", "method": {"name": "r²SCAN", "program": "The DFT code and BoltzTraP2 26.3.1", "known_error": "In our tests on 28 metals, its plasma frequencies missed the measured ones by 13% in the median and were mostly too high, most of all in the magnets Fe and FeSn, at 1.7 and 2.6 times the measured."}, "notes": ["BoltzTraP2 interpolated the bands from 220 irreducible k-points. The sums over the Fermi surface are at 300 K, without spin–orbit coupling. The plasma frequency is Drude's, unscreened. All electrons are taken to have one mean free path λ, which isn't calculated. Correlations that make electrons heavier are left out."], "structure": {"cell": {"a": 6.736}, "sites": [["Au", "8c", 0.25, 0.25, 0.25], ["Hf", "4a", 0, 0, 0], ["In", "4b", 0.5, 0.5, 0.5]], "relaxed_in": "r²SCAN", "starting_structure": "a calculated one from the Materials Project"}, "values": {"plasma_frequency_eV": 5.8, "rms_fermi_velocity_1e5_m_per_s": 9.6, "resistivity_times_mean_free_path_1e-16_ohm_m2": 14.1}, "ground_state": {"method": "r²SCAN", "program": "dft", "energy_above_hull_meV_per_atom": 66, "magnetic_order": "none"}, "run_times": {"this_property": ["r²SCAN single point with band energies, 5 runs (4 atoms, 8×8×8 k-mesh): from 5 s (bands at 45 k-points) to 10 s (bands at 320 k-points) on 4 vCPUs (AMD EPYC), summing to 39 s.", "BoltzTraP2, band interpolation and Boltzmann transport, 3 runs (4 atoms): from 7 s (2 bands, 220 irreducible k-points) to 8 s (3 bands, 104 irreducible k-points) on 4 vCPUs (Intel Xeon), summing to 23 s.", "Together these used 4.1 vCPU-minutes."]}}